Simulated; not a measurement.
{"formula": "Pt5Ag6", "space_group": "C2/m", "property": "orbital make-up of the electronic states", "method": {"name": "r²SCAN, with Löwdin's projections of the states", "program": "our DFT code", "known_error": "In our tests on 61 crystals, our DFT code and VASP agreed within 0.05 eV on a centre and 1 point on a share nine times in ten, but another choice of orbitals often changes a share by 10 to 60% of itself, and typically moves a centre by 0.1 eV, or by 0.3 for an early metal's d and 0.7 for a metal's p."}, "notes": ["Our DFT code projects the states on free atoms' orbitals, made orthogonal by Löwdin's method, and our own script averages over energy, so counts and shares are approximate.", "A shell's centre is the mean energy of the middle 80% of its filled states, over all its element's atoms, and its marks are the means around their 10% and 90% points. Its count includes its share of the bonds, so a formally empty shell has one too.", "Energies are from the Fermi level, and states are counted down to −12 eV. A shell may have gaps between its marks, so its centre is a mean and needn't be a level. Weight in a distant band can pull a mark far out, and the centre too.", "Densities of states are of both spins, and are converged to about 5%, except beside narrow peaks and in dips. Those at the Fermi level are averaged over about 0.1 eV, so beside a steep edge they take in its tail.", "The rest of the states lies in shells that aren't named, such as most elements' outer s, or in no orbital, as between the atoms. Most metals' empty p shells aren't projected on, so their neighbours' counts and shares take in part of that weight.", "These states are calculated without spin–orbit coupling, which would split Pt 5d."], "values": {"filled_shells": {"Pt 5d": {"electrons_per_atom": 9.1, "centre_eV": -2.71, "lower_mark_eV": -5.4, "upper_mark_eV": -0.8}, "Ag 4d": {"electrons_per_atom": 9.8, "centre_eV": -4.47, "lower_mark_eV": -5.9, "upper_mark_eV": -2.5}}, "states_at_the_fermi_level_per_eV_per_atom": 0.53, "mean_states_per_eV_per_atom_in_ranges_from_the_fermi_level": {"−1.5 to 0 eV": 1.01, "−0.3 to 0 eV": 0.52, "0 to 0.3 eV": 0.44, "0 to 1.5 eV": 0.32}, "shares_at_the_fermi_level_percent": {"Pt 5d": 72, "Ag 4d": 6, "the rest": 21}, "states_at_the_fermi_level_per_eV_per_atom_of_its_element": {"Pt 5d": 0.84, "Ag 4d": 0.062}}, "structure": {"cell": {"a": 18.982, "b": 2.793, "c": 6.95, "beta": 104.02}, "sites": [["Pt", "2a", 0, 0, 0], ["Pt", "4i", 0.2705, 0, 0.173], ["Pt", "4i", 0.46, 0, 0.6521], ["Ag", "4i", 0.0929, 0, 0.718], ["Ag", "4i", 0.1817, 0, 0.4584], ["Ag", "4i", 0.3644, 0, 0.9091]], "relaxed_in": "r²SCAN", "starting_structure": "a calculated one from the Alexandria database"}, "ground_state": {"method": "r²SCAN", "program": "our DFT code", "energy_above_hull_meV_per_atom": 41, "magnetic_order": "none"}, "notes_on_the_results": {"notes": ["Within 1.5 eV of the Fermi level the density of states, per eV and atom and averaged over about 0.1 eV, is highest (1.51) at −1.00 eV. Within 1.5 eV of the Fermi level it is lowest (0.26) at the upper end of that range."]}, "run_times": {"this_property": ["Our DFT code, r²SCAN single point with density of states (11 atoms, 1,014 k-points, 5,760-point k-mesh for the density of states): 2.0 min on 16 vCPUs (AMD EPYC)."]}}